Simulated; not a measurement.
{"formula": "NpGa3", "space_group": "Pm-3m", "property": "orbital make-up of the electronic states", "method": {"name": "r²SCAN, with Löwdin's projections of the states", "program": "our DFT code", "known_error": "In our tests on 61 crystals, our DFT code and VASP agreed within 0.05 eV on a centre and 1 point on a share nine times in ten, but another choice of orbitals often changes a share by 10 to 60% of itself, and typically moves a centre by 0.1 eV, or by 0.3 for an early metal's d and 0.7 for a metal's p."}, "notes": ["Our DFT code projects the states on free atoms' orbitals, made orthogonal by Löwdin's method, and our own script averages over energy, so counts and shares are approximate.", "A shell's centre is the mean energy of the middle 80% of its filled states, over all its element's atoms, and its marks are the means around their 10% and 90% points. Its count includes its share of the bonds, so a formally empty shell has one too.", "Energies are from the Fermi level, and states are counted down to −12 eV, or −17 for Np 6d, Ga 4s and Ga 4p. A shell may have gaps between its marks, so its centre is a mean and needn't be a level. Weight in a distant band can pull a mark far out, and the centre too.", "In reality the 5f states of Np are much changed by spin–orbit coupling and by correlation, which are left out, so their figures are only a rough guide.", "Densities of states are of both spins, and are converged to about 5%, except beside narrow peaks and in dips. Those at the Fermi level are averaged over about 0.1 eV, so beside a steep edge they take in its tail.", "The rest of the states lies in shells that aren't named, such as most elements' outer s, or in no orbital, as between the atoms. Most metals' empty p shells aren't projected on, so their neighbours' counts and shares take in part of that weight.", "The d shell of Np is wide enough to take in part of the neighbours' states, so its weight in the filled states and at the Fermi level can be too high.", "The remaining notes are on the crystal's structure and ground state.", "A real form can lie above another if it is made at high pressure or temperature. DFT can also misrank two forms, as r²SCAN puts rutile above anatase, and hcp Co above bcc.", "A partly filled 5f shell has several states in r²SCAN, and a calculation can end in one that is up to 0.1 eV per atom above the lowest, with another gap and another ranking of the magnetic orders. In our tests, r²SCAN's volumes for metals with moments on uranium, plutonium or americium ran from 6% too small to 15% too large.", "The ground state's moments on neptunium are the spins alone, without the orbital moments that spin–orbit coupling brings. The real moments on neptunium, and their order, may be quite different, and in many such metals they vanish.", "DFT can miss strong correlation in the 5f bands of neptunium, so the real states at the Fermi level may be quite different.", "r²SCAN can give a metal moments that are too large, or that the real one lacks, and can choose the wrong order."], "values": {"filled_shells": {"Np 6d": {"electrons_per_atom": 3.1, "centre_eV": -2.91, "lower_mark_eV": -6.9, "upper_mark_eV": -0.7}, "Np 5f": {"electrons_per_atom": 4.0, "centre_eV": -1.17, "lower_mark_eV": -1.9, "upper_mark_eV": -0.6}, "Ga 4s": {"electrons_per_atom": 1.0, "centre_eV": -5.92, "lower_mark_eV": -8.7, "upper_mark_eV": -2.9}, "Ga 4p": {"electrons_per_atom": 1.7, "centre_eV": -2.93, "lower_mark_eV": -7.5, "upper_mark_eV": -0.8}}, "states_at_the_fermi_level_per_eV_per_atom": 0.49, "mean_states_per_eV_per_atom_in_ranges_from_the_fermi_level": {"−1.5 to 0 eV": 0.95, "−0.3 to 0 eV": 0.46, "0 to 0.3 eV": 0.56, "0 to 1.5 eV": 0.93}, "shares_at_the_fermi_level_percent": {"Np 5f": 41, "Ga 4p": 29, "Np 6d": 21, "Ga 4s": 7, "the rest": 2}, "states_at_the_fermi_level_per_eV_per_atom_of_its_element": {"Np 6d": 0.42, "Np 5f": 0.81, "Ga 4s": 0.045, "Ga 4p": 0.19}}, "structure": {"cell": {"a": 4.262}, "sites": [["Np", "1a", 0, 0, 0], ["Ga", "3c", 0, 0.5, 0.5]], "relaxed_in": "r²SCAN", "starting_structure": "a measured one from the Crystallography Open Database"}, "ground_state": {"method": "r²SCAN", "program": "our DFT code", "energy_above_hull_meV_per_atom": 57, "magnetic_order": "antiferromagnetic"}, "notes_on_the_results": {"notes": ["Within 1.5 eV of the Fermi level the density of states, per eV and atom and averaged over about 0.1 eV, is highest (1.91) at −1.05 eV. It stays above half of that from −1.88 to −0.83 eV, which reaches beyond those 1.5 eV. Within 1.5 eV of the Fermi level it is lowest (0.40) at −0.50 eV.", "The remaining notes are on the crystal's structure and ground state.", "The crystal lies 57 meV per atom above another structure of this formula, one built by analogy in space group P6_3/mmc."]}, "run_times": {"this_property": ["Our DFT code, r²SCAN single point with density of states (8 atoms, 288 k-points, 1,936-point k-mesh for the density of states, spin-polarised): 52 s on 16 vCPUs (AMD EPYC)."]}}